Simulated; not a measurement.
{"formula": "ScAlO3", "space_group": "Pnma", "property": "point defect", "of": {"defect": "Eu on Sc's site"}, "method": {"name": "HSE06 supercell at one k-point, with the atoms held where r²SCAN left them after a search in PBEsol, and corrected for its size", "program": "VASP 6.6.1, with our DFT code for the band gap and the permittivities, and pydefect 0.10.1 for the correction", "known_error": "Levels of a 4f shell weren't checked against measurement, but in r²SCAN Eu's lay 1.1 and 2.9 eV nearer the valence band, in two crystals, than an empirical model of spectra puts them."}, "notes": ["Charges from +2 to −2 were calculated, in a supercell of 80 atoms whose images lie 9.9 Å apart. There, at one mean-value k-point, away from Γ, VASP relaxed 15 defect structures with PBEsol, and then, with r²SCAN, the best at each charge that the defect held. A relaxation stops, often at its first step in the second functional, once it is predicted to gain under 4 meV more in the first or 8 meV in the second, and that gain is counted. One that runs out of steps may have up to 50 meV left. The size correction (after Kumagai and Oba) uses a static permittivity of 16 to 20 by axis.", "Where Eu has a partly filled d or f shell, its levels are less sure, since its structures and spins are r²SCAN's, and a hybrid too can misplace such a shell. Spin–orbit coupling is left out, though it is strong in the f shell of Eu.", "Each charge's spin was set by Hund's rule. An electron that might trap itself beside it wasn't sought. Only the nearest neighbours are listed, so longer bonds may be left out.", "The remaining notes are on the crystal's structure and ground state.", "The gap in r²SCAN is typically 20 to 30% too narrow, by our tests."], "caution": "Some of these results are doubtful; see the notes after them.", "structure": {"cell": {"a": 5.223, "b": 7.211, "c": 4.929}, "sites": [["Sc", "4c", 0.0695, 0.25, 0.4784], ["Al", "4a", 0, 0, 0], ["O", "4c", 0.4555, 0.25, 0.6208], ["O", "8d", 0.1947, 0.5617, 0.6915]], "relaxed_in": "r²SCAN", "starting_structure": "a measured one from the Crystallography Open Database"}, "values": {"host_band_gap_eV": 6.57, "stable_charges": [0, -1], "transition_levels": [{"charges": "0/-1", "above_valence_band_eV": 4.65, "below_conduction_band_eV": 1.92}]}, "ground_state": {"method": "r²SCAN", "program": "our DFT code", "energy_above_hull_meV_per_atom": 15, "magnetic_order": "none"}, "notes_on_the_results": {"notes": ["VASP then ran HSE06 on four of the defect's structures and on the perfect cell, with the atoms held. Those are the states that were stable in r²SCAN or might become so, and the hybrid hasn't tested any other charge. The valence-band top is the perfect cell's highest level, moved by r²SCAN's step from its k-point to the true top, and the gap of 6.6 eV is HSE06's by our DFT code.", "As the Fermi level rises through the gap, the defect's charge goes from 0 to −1. (0/−1) lies 4.65 eV above the valence-band top and 1.92 eV below the conduction-band bottom. No positive state was found to be stable in the gap (though the crossing (+1/0) lies only 0.08 eV inside the valence band).", "Counting from the valence-band top, the study from r²SCAN's energies, in the same gap, has (+1/0) at 0.79 eV; (0/−1) at 4.23 eV.", "At a charge of 0, with six unpaired electrons and 99% of the atoms' spin on one Eu, it has 8 O at 2.20 to 2.55 Å, where Sc had 8 O at 2.06 to 2.57 Å. At a charge of −1, with seven unpaired electrons and 99% of the atoms' spin on one Eu, it has 8 O at 2.27 to 2.61 Å, where Sc had 8 O at 2.06 to 2.57 Å.", "At a charge of +2, HSE06 leaves a force of 1.1 eV/Å, net of any in the perfect cell, on an atom of a localised state that misses being stable by 0.34 eV, so that state might gain up to some tenths of an eV by relaxing.", "HSE06 often makes so wide a gap too narrow, by a few tenths of an eV or, in the widest, by over 2 eV, so levels may lie further from one edge or both than is given, and one just inside the true gap may be missed."]}, "run_times": {"this_property": ["Our DFT code, r²SCAN single point (20 atoms, 72 k-points): 7 s on 4 vCPUs (AMD EPYC).", "Our DFT code, HSE06 single point with band energies (20 atoms, 36 k-points, bands at 4 k-points): 47 s on 16 vCPUs (AMD EPYC).", "Our DFT code, r²SCAN single point with band energies (20 atoms, 96 k-points, bands at 4 k-points): 13 s on 4 vCPUs (AMD EPYC).", "Our DFT code, r²SCAN DFPT Γ-point phonons, permittivity and Born charges with their ground state (20 atoms, 72 k-points, further k-points of its own for the field's response): 28 s on 16 vCPUs (AMD EPYC).", "pydefect, finite-size charge corrections, 20 runs: 2 to 3 s each on 4 vCPUs, summing to 49 s.", "Its runs, timed or not, include those on the perfect crystal, and the semilocal search for the defect's structures."]}}